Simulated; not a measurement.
{"formula": "Al2Se5", "space_group": "C2/m", "property": "band gap under pressure", "method": {"name": "r²SCAN+rVV10, from cells of slightly less and more volume with the shape and atoms relaxed, at 0 K", "program": "dft", "known_error": "In our tests of r²SCAN on nine mostly stiff crystals without moments, the gap's dE/d ln V was on average 1.0 eV from the measured one and its dE/dP 7 meV per GPa, though a soft crystal's error per GPa can be many times that."}, "notes": ["Its molecules, chains or layers are only weakly bound to one another, so the modulus, and any slope per GPa, is rough.", "The remaining notes are on the crystal's structure and ground state.", "The gap in r²SCAN+rVV10 is typically 20 to 30% too narrow, by our tests."], "caution": "Some of these results are doubtful; see the notes after them.", "values": {"gap_slope_with_pressure_meV_per_GPa": 2.7, "gap_slope_with_log_volume_eV": -0.05, "least_direct_gap_slope_with_log_volume_eV": -0.33, "hydrostatic_bulk_modulus_GPa": 19.6}, "structure": {"cell": {"a": 12.763, "b": 3.777, "c": 9.018, "beta": 126.53}, "sites": [["Al", "4i", 0.3734, 0, 0.6049], ["Se", "2a", 0, 0, 0], ["Se", "4i", 0.1794, 0, 0.5996], ["Se", "4i", 0.4168, 0, 0.1169]], "relaxed_in": "r²SCAN+rVV10", "starting_structure": "a calculated one from the Alexandria database"}, "ground_state": {"method": "r²SCAN+rVV10", "program": "dft", "energy_above_hull_meV_per_atom": 36, "band_gap_eV": 1.53, "magnetic_order": "none"}, "notes_on_the_results": {"notes": ["With 2% less and more volume (steps of 0.02 in ln V), and the shape and atoms relaxed, the pressure changes by +0.43 and −0.35 GPa, which is a bulk modulus of 19.6 GPa. Each 1% of volume changes a by 0.57%, b by 0.10% and c by 0.50%, and the angles too.", "The r²SCAN+rVV10 gap changes by +2 meV when squeezed and by −1 meV when stretched, so dE/d ln V is −0.05 eV and dE/dP is 2.7 meV per GPa.", "The least direct gap changes by +7 meV when squeezed and by −6 meV when stretched, so its dE/d ln V is −0.33 eV and its dE/dP is 16.7 meV per GPa.", "A slope of under 1 eV in the volume is within the method's error, so even its sign is unsure."]}, "run_times": {"this_property": ["r²SCAN+rVV10 relaxation in a fixed cell, 9 runs (7 atoms, 240 k-points): from 7 s (1 step) to 22 s (5 steps) on 16 vCPUs (AMD EPYC), summing to 1.9 min.", "r²SCAN+rVV10 single point with band energies, 3 runs (7 atoms, 60 k-points): from 11 s to 12 s (both of those: bands at 67 k-points) on 4 vCPUs (AMD EPYC), summing to 35 s.", "Together these used 33 vCPU-minutes."]}}